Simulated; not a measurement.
{"formula": "Mn4Ni8Ga3Ge", "space_group": "R-3m", "property": "electric field gradients and quadrupole couplings", "method": {"name": "r²SCAN", "program": "our DFT code", "known_error": "In our tests on 74 crystals, none a known magnet or with a U, 83 quadrupole couplings lay typically 10% from the measured ones, but small ones can be far off, and in four salts with nearly degenerate d orbitals Fe's Mössbauer splittings were mostly 1.6 to 3 times too large."}, "notes": ["The gradients are for atoms at rest. Vzz is the tensor's principal value of largest size. A coupling is the size of eQVzz/h, for the isotope's tabulated quadrupole moment Q (Stone, IAEA, INDC(NDS)-0833, 2021). A site's number counts its element's sites in the structure's order.", "The gradient at Ni1, Ni2, Ni3 and Ni4 is less sure than the known error says. In our repeats of gradients over 0.3 × 10²¹ V/m² that passed our other checks, our DFT code's and VASP's sizes differed by over a quarter at 17 of 48 sites of Ni and 12 of 44 of Ir, against 4% of all others.", "The gradients are those of the magnetic state, whose order, uneven filling of the orbitals or slight distortion can give a site a gradient or an asymmetry that the structure's symmetry forbids. Where it makes a site's atoms differ, the largest is given. An NQR line leaves out the hyperfine field of that order, which would split it.", "The remaining notes are on the crystal's structure and ground state.", "r²SCAN can give a metal moments that are too large, or that the real one lacks, and can choose the wrong order."], "caution": "Some of these results are doubtful; see the notes after them.", "structure": {"cell": {"a": 4.08, "c": 39.99}, "sites": [["Mn", "6c", 0, 0, 0.1245], ["Mn", "6c", 0, 0, 0.3751], ["Ni", "6c", 0, 0, 0.0622], ["Ni", "6c", 0, 0, 0.187], ["Ni", "6c", 0, 0, 0.3125], ["Ni", "6c", 0, 0, 0.4376], ["Ga", "3a", 0, 0, 0], ["Ga", "6c", 0, 0, 0.2498], ["Ge", "3b", 0, 0, 0.5]], "relaxed_in": "r²SCAN", "starting_structure": "a calculated one, made by putting other elements into a structure from the Materials Project or the Crystallography Open Database and relaxing it with the learned potential PET-OMat"}, "values": {"sites": {"Mn1": {"Vzz_1e21_V_per_m2": -0.09, "asymmetry": 0.0, "isotope": "55Mn", "quadrupole_coupling_size_MHz": 0.73, "highest_NQR_line_MHz": 0.219}, "Mn2": {"Vzz_1e21_V_per_m2": 0.03}, "Ni1": {"Vzz_1e21_V_per_m2": 0.29, "asymmetry": 0.0, "isotope": "61Ni", "quadrupole_coupling_size_MHz": 1.12, "highest_NQR_line_MHz": 0.562}, "Ni2": {"Vzz_1e21_V_per_m2": -0.47, "asymmetry": 0.0, "isotope": "61Ni", "quadrupole_coupling_size_MHz": 1.84, "highest_NQR_line_MHz": 0.921}, "Ni3": {"Vzz_1e21_V_per_m2": 0.03}, "Ni4": {"Vzz_1e21_V_per_m2": 0.16, "asymmetry": 0.0, "isotope": "61Ni", "quadrupole_coupling_size_MHz": 0.612, "highest_NQR_line_MHz": 0.306}, "Ga1": {"Vzz_1e21_V_per_m2": -0.17, "asymmetry": 0.0, "Vzz_axis": "along c (towards a neighbouring Ni)", "isotope": "69Ga", "quadrupole_coupling_size_MHz": 0.709, "highest_NQR_line_MHz": 0.355}, "Ga2": {"Vzz_1e21_V_per_m2": 0.16, "asymmetry": 0.0, "Vzz_axis": "along c (towards a neighbouring Ni)", "isotope": "69Ga", "quadrupole_coupling_size_MHz": 0.671, "highest_NQR_line_MHz": 0.336}, "Ge": {"Vzz_1e21_V_per_m2": 0.18, "asymmetry": 0.0, "isotope": "73Ge", "quadrupole_coupling_size_MHz": 0.842, "highest_NQR_line_MHz": 0.14}}}, "ground_state": {"method": "r²SCAN", "program": "our DFT code", "energy_above_hull_meV_per_atom": 13, "magnetic_order": "ferromagnetic"}, "notes_on_the_results": {"notes": ["At Ga1, a coarser mesh of k-points changes the gradient by 13%.", "At Ga2, a coarser mesh of k-points changes the gradient by 9%.", "By Löwdin's projections, Ga1's p orbital along the axis of Vzz holds 0.99 electrons, and the two across it 0.99 each on average; Ga2's p orbital along the axis of Vzz holds 0.99 electrons, and the two across it 0.99 each on average. These counts move charge from anions to cations, so they compare only between sites with like neighbours, and to about 0.03 electron. In our tests an imbalance of under 0.2 electron followed the gradient poorly.", "At Mn1, Mn2, Ni1, Ni2, Ni3, Ni4 and Ge, a coarser mesh of k-points may change the gradient by up to a quarter, or by 0.04 × 10²¹ V/m² where it is small.", "At Mn2 the asymmetry comes out as 0.00, and 55Mn's coupling and highest NQR line as 0.266 and 0.08 MHz. Only Vzz is given as a value, and it shows only that the gradient is near zero, since in a metal so small a one may be mostly the k-mesh's noise.", "At Ni3 the asymmetry comes out as 0.00, and 61Ni's coupling and highest NQR line as 0.13 and 0.065 MHz. Only Vzz is given as a value, and it shows only that the gradient is near zero, since in a metal so small a one may be mostly the k-mesh's noise."]}, "run_times": {"this_property": ["Our DFT code, r²SCAN single point with electric field gradients, 2 runs (16 atoms, spin-polarised): 40 s (432 k-points) and 74 s (1,024 k-points) on 16 vCPUs (AMD EPYC).", "Our DFT code, r²SCAN single point (16 atoms, 1,024 k-points, spin-polarised): 94 s on 16 vCPUs (AMD EPYC).", "Together these used 55 vCPU-minutes."]}}